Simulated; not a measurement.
{"formula": "Ba3Ni7B2", "space_group": "R-3m", "property": "plasma frequency and Fermi velocity", "method": {"name": "r²SCAN", "program": "The DFT code and BoltzTraP2 26.3.1", "known_error": "In our tests on 28 metals, its plasma frequencies missed the measured ones by 13% in the median and were mostly too high, most of all in the magnets Fe and FeSn, at 1.7 and 2.6 times the measured."}, "notes": ["BoltzTraP2 interpolated the bands from 819 irreducible k-points. The sums over the Fermi surface are at 300 K, without spin–orbit coupling. The plasma frequency is Drude's, unscreened. All electrons are taken to have one mean free path λ, which isn't calculated. Correlations that make electrons heavier are left out."], "values": {"plasma_frequency_eV": 2.42, "rms_fermi_velocity_1e5_m_per_s": 3.0, "resistivity_times_mean_free_path_1e-16_ohm_m2": 27.4, "lowest_plasma_frequency_eV": 2.07, "highest_plasma_frequency_eV": 3.01, "resistivity_times_mean_free_path_along_best_axis_1e-16_ohm_m2": 18.8, "resistivity_times_mean_free_path_along_worst_axis_1e-16_ohm_m2": 35.5}, "structure": {"cell": {"a": 5.411, "c": 22.17}, "sites": [["Ba", "3a", 0, 0, 0], ["Ba", "6c", 0, 0, 0.1455], ["Ni", "3b", 0, 0, 0.5], ["Ni", "18h", 0.1577, 0.8423, 0.3929], ["B", "6c", 0, 0, 0.3279]], "relaxed_in": "r²SCAN", "starting_structure": "a calculated one from the Alexandria database"}, "ground_state": {"method": "r²SCAN", "program": "dft", "energy_above_hull_meV_per_atom": 144, "magnetic_order": "none"}, "notes_on_the_results": {"notes": ["The plasma frequency is 2.07 eV in the ab plane and 3.01 along c, with a root mean square of 2.42. On their own k-mesh, these sums have 0.39 states per eV and atom at the Fermi level.", "The resistivity times λ is 35.5 × 10⁻¹⁶ Ω m² in the ab plane and 18.8 along c, with a harmonic mean of 27.4."]}, "run_times": {"this_property": ["r²SCAN single point with band energies (12 atoms, 256 k-points, bands at 58 k-points): 30 s on 4 vCPUs (Intel Xeon).", "r²SCAN single point with band energies, 6 runs (12 atoms, 256 k-points): from 13 s (bands at 132 k-points) to 29 s (bands at 320 k-points) on 16 vCPUs (Intel Xeon), summing to 2.2 min.", "BoltzTraP2, band interpolation and Boltzmann transport, 4 runs (12 atoms, 8 bands): from 2 s (58 irreducible k-points) to 7 s (819 irreducible k-points) on 4 vCPUs (AMD EPYC), summing to 15 s.", "Together these used 38 vCPU-minutes."]}}